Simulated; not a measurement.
{"formula": "MoIr3", "space_group": "P6_3/mmc", "property": "phonon-limited electrical resistivity", "method": {"name": "Harmonic phonons and their coupling to the electrons by linear response in PBEsol, with spin–orbit coupling, and then the Boltzmann equation, whose result our own script scales to the converged plasma energy", "program": "dft", "known_error": "In our tests on 16 heavy metals it gave 0.6 to 1.3 times the measured resistivities, and typically 0.85 times."}, "notes": ["The mesh of phonons stands for a supercell 13 Å wide. The electrons' smearing of 0.4 eV, with which the phonons were calculated, can hide a weak charge-density wave. For the sums over the Fermi surface, the phonons and their coupling were interpolated onto a much denser mesh.", "The resistivity that is given without an axis is the inverse of the conductivity's mean over directions, the mean free path is a mean too, and the plasma energy a root mean square.", "In our tests on 19 superconductors, which were without spin–orbit coupling, λ in PBEsol missed the value inferred from experiment by a factor of 1.4 on average.", "It's in PBEsol since we don't run r²SCAN's linear response with spin–orbit coupling."], "caution": "Some of these results are doubtful; see the notes after them.", "values": {"resistivity_300K_microohm_cm": 16, "resistivity_by_axis_300K_microohm_cm": {"a": 16, "c": 16}, "resistivity_rise_300K_percent_per_K": 0.37, "resistivity_77K_microohm_cm": 2.2, "resistivity_of_8nm_wire_along_best_of_three_axes_300K_microohm_cm": 23, "current_weighted_mean_free_path_300K_nm": 6.7, "drude_lifetime_300K_fs": 12, "electronic_thermal_conductivity_by_wiedemann_franz_300K_W_per_m_K": 45, "plasma_energy_eV": 5.1, "plasma_energy_by_axis_eV": {"a": 5.0, "c": 5.2}, "root_mean_square_fermi_speed_1e6_m_per_s": 0.49, "states_of_both_spins_at_fermi_level_per_eV_per_atom": 0.58, "electron_phonon_coupling_lambda": 0.37, "transport_electron_phonon_coupling": 0.38, "phonon_energy_below_which_half_of_the_transport_coupling_lies_meV": 19, "phonon_energy_below_which_half_of_the_resistivity_at_77K_lies_meV": 18}, "structure": {"cell": {"a": 5.502, "c": 4.387}, "sites": [["Mo", "2c", "1/3", "2/3", 0.25], ["Ir", "6h", 0.8336, 0.6672, 0.25]], "relaxed_in": "r²SCAN", "starting_structure": "a measured one from the Crystallography Open Database"}, "ground_state": {"method": "r²SCAN", "program": "dft", "energy_above_hull_meV_per_atom": 0, "magnetic_order": "none"}, "notes_on_the_results": {"notes": ["The values aren't for the structure given, but for the one to which it relaxes again in PBEsol without spin–orbit coupling, where its volume is 1.2% smaller.", "In μΩ cm, the resistivity is 1207 times the transport coupling, λ_tr, over the square of the plasma energy in eV, times 0.95 for how fully 300 K excites the phonons, and times 0.99 for the rest: the current favours the states that scatter least, and the bands change within kT of the Fermi level. The rise with temperature and the value at 77 K are by Ziman's formula, which at 77 K lay 10 to 80% above the full Boltzmann equation in our tests.", "The wire is a square one along c, the best of three directions at right angles, whose walls scatter every electron diffusely. Wires in other directions may differ: in our two tests on cubic metals, they gave up to 7% more in NiAl, and about twice as much in ReO₃.", "The mean free path isn't scaled to the converged plasma energy, and its convergence with the mesh for the Fermi surface wasn't checked. With an eighth of the points on the mesh for the Fermi surface, the resistivity comes out within 1%, and the wire's differs by 1%. The full mesh's density of states is within 3% of the converged one. The phonons' own mesh wasn't refined. The phonons were calculated directly at none of the wavevectors that would double the primitive cell, so an instability there could be missed."]}, "run_times": {"this_property": ["PBEsol single point, 2 runs (8 atoms): 3 s (96 k-points) and 8 s (891 k-points) on 4 vCPUs.", "PBEsol relaxation (8 atoms, 441 k-points, 5 steps): 14 s on 4 vCPUs (Intel Xeon Platinum 8488C).", "PBEsol+SOC DFPT electron–phonon coupling with its ground state, Boltzmann resistivity and Eliashberg equations (8 atoms, 9×9×9 k-mesh, 3×3×3 q-mesh, 20×20×20 fine k- and q-mesh): 43 min on 60 vCPUs (Intel Xeon).", "Together these used 43 vCPU-hours."]}}